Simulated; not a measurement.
{"formula": "KSr2AcS4", "space_group": "P2/m", "property": "effective masses", "method": {"name": "r²SCAN+rVV10 without spin–orbit coupling or phonons, as the bare bands' conductivity masses, averaged over each edge's carriers at 300 K", "program": "The DFT code and BoltzTraP2 26.3.1", "known_error": "In our tests against HSE06 with spin–orbit coupling, r²SCAN's mean masses were 8% off for the electrons of 12 semiconductors and 13% off for the holes of nine, which were mostly too light."}, "notes": ["A carrier's mass is the harmonic mean over directions.", "The distance to the next band is the least at one k-point, among the states within 0.1 eV of the edge.", "The remaining notes are on the crystal's structure and ground state.", "The gap in r²SCAN+rVV10 is typically 20 to 30% too narrow, by our tests."], "structure": {"cell": {"a": 7.443, "b": 4.331, "c": 7.44, "beta": 108.69}, "sites": [["K", "1a", 0, 0, 0], ["Sr", "1e", 0.5, 0.5, 0], ["Sr", "1g", 0.5, 0, 0.5], ["Ac", "1f", 0, 0.5, 0.5], ["S", "2m", 0.2512, 0, 0.7417], ["S", "2n", 0.2611, 0.5, 0.2677]], "relaxed_in": "r²SCAN+rVV10", "starting_structure": "a calculated one from the Alexandria database"}, "values": {"electron_mass_mₑ": 0.5, "electron_masses_by_direction_mₑ": {"along [101]": 0.36, "along b": 0.36, "along [10−1]": 2.8}, "electron_density_of_states_mass_mₑ": 0.69, "effective_density_of_conduction_states_at_300_K_per_cm3": 1.4e+19, "conduction_bottom_at": "Γ", "distance_to_the_next_conduction_band_eV": 1.71, "hole_mass_mₑ": 1.3, "hole_masses_by_direction_mₑ": {"along [101]": 0.86, "along b": 1.4, "along [10−1]": 2.8}, "hole_density_of_states_mass_mₑ": 1.6, "effective_density_of_valence_states_at_300_K_per_cm3": 5.2e+19, "valence_top_at": "Γ", "distance_to_the_next_valence_band_eV": 0.0}, "ground_state": {"method": "r²SCAN+rVV10", "program": "dft", "energy_above_hull_meV_per_atom": 41, "magnetic_order": "none"}, "run_times": {"this_property": ["r²SCAN+rVV10 single point with band energies, 5 runs (8 atoms, 48 k-points): from 8 s (bands at 72 k-points) to 30 s (bands at 289 k-points) on 16 vCPUs (Intel Xeon), summing to 1.7 min.", "r²SCAN+rVV10 single point with band energies (8 atoms, 48 k-points, bands at 9 k-points): 21 s on 4 vCPUs (Intel Xeon).", "BoltzTraP2, band interpolation and Boltzmann transport (8 atoms, 5 bands, 599 irreducible k-points): 32 s on 4 vCPUs (AMD EPYC).", "Together these used 30 vCPU-minutes."]}}